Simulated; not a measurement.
{"formula": "Sr2ScSbO6", "space_group": "P2_1/c", "property": "band gap under pressure", "method": {"name": "r²SCAN, from cells of slightly less and more volume with the shape and atoms relaxed, at 0 K", "program": "dft", "known_error": "In our tests of r²SCAN on nine mostly stiff crystals without moments, the gap's dE/d ln V was on average 1.0 eV from the measured one and its dE/dP 7 meV per GPa, though a soft crystal's error per GPa can be many times that."}, "notes": ["The slopes leave out spin–orbit coupling, which can change them.", "The remaining notes are on the crystal's structure and ground state.", "The gap in r²SCAN is typically 20 to 30% too narrow, by our tests."], "structure": {"cell": {"a": 5.7, "b": 5.689, "c": 9.848, "beta": 125.3}, "sites": [["Sr", "4e", 0.254, 0.0167, 0.7503], ["Sc", "2a", 0, 0, 0], ["Sb", "2d", 0.5, 0, 0.5], ["O", "4e", 0.2001, 0.0074, 0.2568], ["O", "4e", 0.2641, 0.7212, 0.0296], ["O", "4e", 0.3098, 0.2333, 0.0297]], "relaxed_in": "r²SCAN", "starting_structure": "a calculated one from the Materials Project"}, "values": {"gap_slope_with_pressure_meV_per_GPa": 52.6, "gap_slope_with_log_volume_eV": -8.37, "least_direct_gap_slope_with_log_volume_eV": -8.5, "hydrostatic_bulk_modulus_GPa": 159}, "ground_state": {"method": "r²SCAN", "program": "dft", "energy_above_hull_meV_per_atom": 0, "band_gap_eV": 4.54, "band_gap_with_spin_orbit_eV": 4.54, "magnetic_order": "none"}, "notes_on_the_results": {"notes": ["With 2% less and more volume (steps of 0.02 in ln V), and the shape and atoms relaxed, the pressure changes by +3.32 and −3.04 GPa, which is a bulk modulus of 159 GPa. Each 1% of volume changes a by 0.31%, b by 0.35% and c by 0.33%, and the angles too.", "The r²SCAN gap changes by +167 meV when squeezed and by −167 meV when stretched, so dE/d ln V is −8.37 eV and dE/dP is 52.6 meV per GPa.", "The least direct gap changes by +171 meV when squeezed and by −169 meV when stretched, so its dE/d ln V is −8.50 eV and its dE/dP is 53.5 meV per GPa."]}, "run_times": {"this_property": ["r²SCAN relaxation in a fixed cell, 9 runs (20 atoms, 150 k-points): from 13 s (1 step) to 28 s (3 steps) on 16 vCPUs, summing to 2.9 min.", "r²SCAN single point with band energies, 3 runs (20 atoms, 36 k-points, bands at 59 k-points): 9 to 14 s each on 16 vCPUs (AMD EPYC), summing to 32 s.", "Together these used 55 vCPU-minutes."]}}